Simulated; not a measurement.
{"formula": "Tl2P2S6", "space_group": "Immm", "property": "electric field gradients and quadrupole couplings", "method": {"name": "r²SCAN", "program": "dft", "known_error": "In our tests on 74 crystals, 83 quadrupole couplings of various elements lay typically 10% from the measured ones, and within 25% four times in five, though small ones can be far off."}, "notes": ["The gradients are for atoms at rest. Vzz is the tensor's principal value of largest size. A coupling is the size of eQVzz/h, for the isotope's tabulated quadrupole moment Q (Stone, IAEA, INDC(NDS)-0833, 2021). A site's number counts its element's sites in the structure's order.", "Spin–orbit coupling is left out, which can move the gradients at and beside Tl. In our tests it moved some heavy elements' by next to nothing, and Bi's in Bi₂Se₃ by over half.", "We haven't compared a gradient at Tl with measurement, so the known error doesn't cover it.", "The remaining notes are on the crystal's structure and ground state.", "The gap in r²SCAN is typically 20 to 30% too narrow, by our tests."], "values": {"sites": {"Tl": {"Vzz_1e21_V_per_m2": 1.01, "asymmetry": 0.36}, "P": {"Vzz_1e21_V_per_m2": -4.62, "asymmetry": 0.53}, "S1": {"Vzz_1e21_V_per_m2": -19.5, "asymmetry": 0.66, "Vzz_axis": "along a", "isotope": "33S", "quadrupole_coupling_size_MHz": 32.8, "highest_NQR_line_MHz": 17.6}, "S2": {"Vzz_1e21_V_per_m2": 17.7, "asymmetry": 0.11, "Vzz_axis": "towards a neighbouring P", "isotope": "33S", "quadrupole_coupling_size_MHz": 29.8, "highest_NQR_line_MHz": 14.9}}}, "structure": {"cell": {"a": 6.982, "b": 8.075, "c": 9.08}, "sites": [["Tl", "4g", 0, 0.2592, 0], ["P", "4i", 0, 0, 0.3374], ["S", "4h", 0, 0.1927, 0.5], ["S", "8m", 0.2406, 0, 0.2227]], "relaxed_in": "r²SCAN", "starting_structure": "a measured one from the Crystallography Open Database"}, "ground_state": {"method": "r²SCAN", "program": "dft", "energy_above_hull_meV_per_atom": 0, "magnetic_order": "none"}, "notes_on_the_results": {"notes": ["By Löwdin's projections, S1's p orbital along the axis of Vzz holds 1.79 electrons, and the two across it 1.28 each on average; S2's p orbital along the axis of Vzz holds 1.17 electrons, and the two across it 1.68 each on average. These counts move charge from anions to cations, so they compare only between sites with like neighbours, and to about 0.03 electron. In our tests such counts followed large changes of a gradient, but not always those of about 10%."]}, "run_times": {"this_property": ["r²SCAN single point with electric field gradients (10 atoms, 144 k-points): 10 s on 4 vCPUs (AMD EPYC).", "r²SCAN single point (10 atoms, 144 k-points): 12 s on 4 vCPUs (AMD EPYC).", "Together these used 88 vCPU-seconds."]}}